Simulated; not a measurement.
{"formula": "Ba2SnSe2S2", "space_group": "P2_1/m", "property": "band gap under pressure", "method": {"name": "r²SCAN+rVV10, from cells of slightly less and more volume with the shape and atoms relaxed, at 0 K", "program": "dft", "known_error": "In our tests of r²SCAN on nine mostly stiff crystals without moments, the gap's dE/d ln V was on average 1.0 eV from the measured one and its dE/dP 7 meV per GPa, though a soft crystal's error per GPa can be many times that."}, "notes": ["The slopes leave out spin–orbit coupling, which can change them.", "The remaining notes are on the crystal's structure and ground state.", "The gap in r²SCAN+rVV10 is typically 20 to 30% too narrow, by our tests."], "caution": "Some of these results are doubtful; see the notes after them.", "values": {"gap_slope_with_pressure_meV_per_GPa": -28.2, "gap_slope_with_log_volume_eV": 0.92, "least_direct_gap_slope_with_log_volume_eV": 0.92, "hydrostatic_bulk_modulus_GPa": 32.5}, "structure": {"cell": {"a": 7.283, "b": 6.977, "c": 8.894, "beta": 108.18}, "sites": [["Ba", "2e", 0.2187, 0.25, 0.0555], ["Ba", "2e", 0.2428, 0.25, 0.5591], ["Sn", "2e", 0.7717, 0.25, 0.197], ["Se", "2e", 0.587, 0.25, 0.3917], ["Se", "2e", 0.5947, 0.25, 0.906], ["S", "4f", 0.0025, 0.0096, 0.7434]], "relaxed_in": "r²SCAN+rVV10", "starting_structure": "a guess, made by putting other elements into another crystal's structure, and relaxing or resizing it with learned potentials"}, "ground_state": {"method": "r²SCAN+rVV10", "program": "dft", "energy_above_hull_meV_per_atom": 0, "band_gap_eV": 2.06, "band_gap_with_spin_orbit_eV": 2.03, "magnetic_order": "none"}, "notes_on_the_results": {"notes": ["With 2% less and more volume (steps of 0.02 in ln V), and the shape and atoms relaxed, the pressure changes by +0.68 and −0.62 GPa, which is a bulk modulus of 32.5 GPa. Each 1% of volume changes a by 0.34%, b by 0.38% and c by 0.26%, and the angles too.", "The r²SCAN+rVV10 gap changes by −21 meV when squeezed and by +16 meV when stretched, so dE/d ln V is 0.92 eV and dE/dP is −28.2 meV per GPa.", "The gap stays direct, so the least direct gap has nearly the same slope.", "A slope of under 1 eV in the volume is within the method's error, so even its sign is unsure."]}, "run_times": {"this_property": ["r²SCAN+rVV10 relaxation in a fixed cell, 7 runs (14 atoms, 96 k-points): from 17 s (3 steps) to 31 s (5 steps) on 16 vCPUs, summing to 2.9 min.", "r²SCAN+rVV10 single point with band energies, 3 runs (14 atoms, 24 k-points, bands at 36 k-points): 10 to 13 s each on 16 vCPUs (AMD EPYC), summing to 34 s.", "Together these used 55 vCPU-minutes."]}}